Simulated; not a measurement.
{"formula": "C15H16Br2Cl2O4V", "space_group": "P2/c", "property": "relaxed structure and formation energy", "method": {"name": "r²SCAN+rVV10", "program": "dft", "known_error": "On molecular and organic crystals with hydrogen in our tests, none with a Hubbard U, it put 14 formation energies 0.1 eV per atom below their measured enthalpies, and made volumes 5% too small, on average. Its competing phases and elements may have used any of our builds. Put on one zero, their energies agreed within 0.13 meV per atom in nine of ten, but about one magnetic run in fifty ended in another state."}, "notes": ["The hull is built from a list of measured and predicted phases of these elements, in the same method. Most of those were relaxed by a learned potential and then loosely by DFT, which in a few left the potential's cell as it was.", "In our tests the cohesive energies of 22 transition metals missed by 0.4 eV per atom on average, and a compound carries its elements' errors in proportion.", "The formation energy leaves out zero-point energy, which matters with so much hydrogen.", "The cohesive energy is relative to free atoms, and not to free molecules.", "An organic compound can lie far above the hull and still keep, since its bonds change only over high barriers.", "The groups are judged by their atoms' distances, and leave out bonds to metals.", "A label such as H1 counts that element's sites, in the structure's order.", "Our list of phases has no other structure of this formula, so none was compared.", "Without a U, the gap in r²SCAN+rVV10 of a compound with moments on an open d shell can be several times too narrow.", "r²SCAN+rVV10 can choose the wrong magnetic order, or give one to a crystal that really has none."], "caution": "Some of these results are doubtful; see the notes after them.", "values": {"formation_energy_eV_per_atom": -0.327, "energy_above_hull_meV_per_atom": 239, "cohesive_energy_eV_per_atom": 4.7, "band_gap_eV": 2.04, "gap_is_direct": false, "least_direct_gap_eV": 2.05, "density_g_per_cm3": 2.1, "volume_Å3_per_atom": 10.71, "magnetic_order": "antiferromagnetic", "kind_of_order_is_decided_in_this_method": false, "net_moment_μB_per_formula_unit": 0.0, "covalent_groups_of_non_metals_per_formula_unit": {"C7H7O2": 2, "CH2Cl2": 1}, "dimensions_of_bonding": 0, "is_polar": false, "nearest_neighbours_Å": {"H–C": 1.08, "C–O": 1.21, "C–C": 1.4, "C–Cl": 1.78, "V–C": 2.29, "V–Br": 2.54}, "neighbours": {"V": "10 C at 2.29 to 2.36 Å and 2 Br at 2.54 Å", "H1, H2, H3, H4, H5, H6, H7 and H8": "1 C at 1.08 to 1.09 Å", "C1": "2 H at 1.09 Å (112° apart) and 2 Cl at 1.78 Å (Cl–C–Cl 112°)", "C2, C3, C4 and C6": "1 H at 1.08 Å, 2 C at 1.40 to 1.43 Å (C–C–C 108°) and 1 V at 2.29 to 2.36 Å", "C5": "3 C (2 at 1.42 and 1 at 1.47 Å) and 1 V at 2.33 Å", "C7": "2 O at 1.21 and 1.33 Å (124° apart) and 1 C at 1.47 Å", "C8": "3 H at 1.09 Å and 1 O at 1.44 Å", "O1": "2 C at 1.33 and 1.44 Å (116° apart)", "O2": "1 C at 1.21 Å", "Br": "1 V at 2.54 Å", "Cl": "1 C at 1.78 Å"}, "lowest_mixture_of_other_formulas": [{"formula": "C", "share_of_atoms": 0.331}, {"formula": "VBr3·6H2O", "space_group": "P2_1/c", "share_of_atoms": 0.275, "formation_energy_eV_per_atom": -1.134, "structure_is_by_analogy": true}, {"formula": "CH4", "space_group": "I-43m", "share_of_atoms": 0.219, "formation_energy_eV_per_atom": -0.258, "structure_is_from": "the Materials Project"}, {"formula": "(H3O)Br", "space_group": "R3m", "share_of_atoms": 0.062, "formation_energy_eV_per_atom": -0.827, "structure_is_from": "the Materials Project"}, {"formula": "(H3O)Cl", "space_group": "R3m", "share_of_atoms": 0.062, "formation_energy_eV_per_atom": -0.969, "structure_is_from": "the Materials Project"}, {"formula": "VCl3", "space_group": "C2/m", "share_of_atoms": 0.05, "formation_energy_eV_per_atom": -1.696, "structure_is_by_analogy": true}], "energy_above_that_mixture_meV_per_atom": 239}, "structure": {"cell": {"a": 10.587, "b": 6.886, "c": 11.921, "beta": 99.54}, "sites": [["V", "2e", 0, 0.0583, 0.25], ["H", "4g", 0.0767, 0.3419, 0.6857], ["H", "4g", 0.1381, 0.243, 0.9069], ["H", "4g", 0.1378, 0.0451, 0.5608], ["H", "4g", 0.2539, 0.1065, 0.4164], ["H", "4g", 0.2968, 0.4181, 0.5744], ["H", "4g", 0.3366, 0.4383, 0.9612], ["H", "4g", 0.4446, 0.4495, 0.0943], ["H", "4g", 0.415, 0.3188, 0.7497], ["C", "2f", 0.5, 0.7698, 0.25], ["C", "4g", 0.1212, 0.2073, 0.718], ["C", "4g", 0.1546, 0.1559, 0.8353], ["C", "4g", 0.1547, 0.0527, 0.6523], ["C", "4g", 0.2132, 0.0932, 0.2285], ["C", "4g", 0.2142, 0.0268, 0.341], ["C", "4g", 0.2747, 0.2736, 0.1995], ["C", "4g", 0.3445, 0.45, 0.053], ["O", "4g", 0.2806, 0.2823, 0.0887], ["O", "4g", 0.3191, 0.3952, 0.2689], ["Br", "4g", 0.0275, 0.3259, 0.3987], ["Cl", "4g", 0.4777, 0.0859, 0.6245]], "relaxed_in": "r²SCAN+rVV10", "before_relaxation": {"source": "a measured one from the Crystallography Open Database", "space_group": "P2/c", "cell": {"a": 10.841, "b": 6.875, "c": 12.065, "beta": 98.54}, "sites": [["V", "2e", 0, 0.0597, 0.25], ["H", "4g", 0.0799, 0.3226, 0.6894], ["H", "4g", 0.1363, 0.2293, 0.8926], ["H", "4g", 0.1385, 0.0483, 0.5726], ["H", "4g", 0.2416, 0.0943, 0.4006], ["H", "4g", 0.2986, 0.436, 0.5689], ["H", "4g", 0.334, 0.4448, 0.9675], ["H", "4g", 0.4242, 0.4475, 0.0818], ["H", "4g", 0.4277, 0.3098, 0.7501], ["C", "2f", 0.5, 0.7733, 0.25], ["C", "4g", 0.1176, 0.2068, 0.7161], ["C", "4g", 0.1505, 0.1549, 0.8314], ["C", "4g", 0.1511, 0.0536, 0.6505], ["C", "4g", 0.2083, 0.0931, 0.2242], ["C", "4g", 0.2089, 0.0274, 0.3359], ["C", "4g", 0.269, 0.2739, 0.1943], ["C", "4g", 0.3384, 0.4481, 0.0475], ["O", "4g", 0.2753, 0.2792, 0.0848], ["O", "4g", 0.3111, 0.3952, 0.2611], ["Br", "4g", 0.0257, 0.324, 0.3968], ["Cl", "4g", 0.4796, 0.0845, 0.6276]]}}, "measured": ["Measured at 150 K: a = 10.841 Å, b = 6.875 Å, c = 12.065 Å and β = 98.54° (Inorganica Chimica Acta 402, 109, 2013; COD 1517124). The relaxed volume is 3.6% smaller. In the measured cell, the relaxed fractional coordinates put every atom but H within 0.12 Å of its measured place, and every H within 0.25 Å. A measured place of H is often rough, above all where it was found with X-rays, which hardly see H and put it too near the atom that it is bonded to."], "notes_on_the_results": {"notes": ["DFT reaches this structure both by itself and after a learned potential has taken the relaxation's first steps. No distortion of lower symmetry was looked for, except any that an order of spins or orbitals brings, so the crystal may be unstable against one.", "The lowest orders that were compared lie within 1 meV per magnetic atom of each other, so in this method the crystal would order only below about 10 K, if at all, unless other pairs of spins couple more strongly.", "The strongest bonds, judged by their lengths, form separate VH₁₄C₁₄O₄Br₂ and CH₂Cl₂ groups, and the shortest contact between those is H–O at 2.25 Å. Between atoms other than H it is C–O at 3.21 Å.", "The formation energy is relative to bcc V, H₂ molecules, graphite, O₂ molecules, solid Br₂ and Cl₂ molecules.", "The magnetic order is undecided, since the lowest states are too close to rank with confidence.", "The gap depends on the order: in r²SCAN+rVV10 and on the same k-points, another state, with a net moment of 1.0 μB per formula unit, has a gap that is 0.08 eV narrower.", "The band gap is indirect, from the zone-boundary point k = (0, 0, 0.5) to the zone-boundary point k = (0, 0.5, 0.5). The least direct gap lies at the zone-boundary point k = (0, 0.5, 0.5). Here k is in the reciprocal axes of the conventional cell."]}, "run_times": {"relaxation_and_ground_state": ["The learned potential PET-OMat, first guess at the structure, which DFT may not use (80 atoms): 28 s on 4 vCPUs (Intel Xeon).", "r²SCAN+rVV10 single point, 19 runs: from 13 s (80 atoms, 12 k-points, spin-polarised, light settings) to 66 s (160 atoms, 6 k-points, spin-polarised, light settings) on 16 vCPUs (Intel Xeon), summing to 8.9 min.", "r²SCAN+rVV10 relaxation, 5 runs (80 atoms, spin-polarised): from 19 s to 2.0 min (both of those: 48 k-points, 2 steps) on 16 vCPUs, summing to 5.8 min.", "r²SCAN+rVV10 single point with band energies, 2 runs (80 atoms, 48 k-points, spin-polarised): 48 s (bands at 27 k-points) and 2.6 min (bands at 49 k-points) on 16 vCPUs.", "Together these used 4.8 vCPU-hours."]}}